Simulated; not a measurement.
{"material": "amorphous La₂Ti₂O₇ on InGaAs₂", "family": "amorphous insulators on silicon, germanium and other cubic channels", "design": {"channel": "InGaAs2", "host": "Ti", "guest": "La", "share": 0.5, "nitrogen": 0}, "what": "one periodic stack of amorphous La₂Ti₂O₇ and InGaAs₂(001), with two interfaces", "formula": "Ga24In24La24Ti24As40O96", "method": "A stack is periodic, with two abrupt interfaces on InGaAs₂(001), and has no native oxide, interlayer, hydrogen or fixed charge. Both of the channel's faces end in Ga and In. The insulator has just enough extra anions to take the electrons of the faces' cut bonds. The channel is an unstrained, ordered cell of eight atoms, and not a random alloy. The insulator was melted and quenched between the faces by the learned potential PET-MAD, with every mass set to 25 u, under restraints that keep the channel whole, its back bonds free of anions, the anions apart and the film unpolarised. Then r²SCAN relaxed it for up to about eight steps at one k-point, with the channel's inner planes held, and lined up the two sides by the potentials at their atoms. The insulator's edges are medians over 6 cells of the glass alone, which PET-MAD quenched and r²SCAN relaxed. They are from PBE0 with 1/ε∞ of exact exchange, in one snapshot of PET-MAD's zero-point and 300 K vibrations. The channel's edges are HSE06's at r²SCAN's lattice, with the valence edge raised as spin–orbit coupling raises r²SCAN's. The code is our DFT code, but for the channel's lattice and spin–orbit shift and the glass's ε∞, which are VASP's.", "check_against_measurements": {"summary": "This method failed its check, against internal photoemission from one group on 12 channels and photoemission from seven groups on silicon. Between channels, a change in the insulator's conduction edge over the channel's valence edge was 0.68 eV off (root mean square), where 0.5 was allowed and predicting no change gives 0.70. A change of insulator was 0.69 eV off for electrons, against 0.64, and 0.87 for holes, against 0.92. Without silica, both were about twice as far off as predicting no change. Against internal photoemission, the conduction edges of insulators other than silica lay 0.5 eV too low on silicon, on average, and 0.5 eV too high on germanium. Barriers for holes were 0.7 eV too high on average, and Al₂O₃'s and HfO₂'s on silicon 0.9 to 2.3 eV too high. Nine of the alloy channels weren't compared, SiGe among them. The channel's gap, which the barrier for electrons subtracts, is unchecked, as are the density, the permittivity and the bonds.", "properties": {}}, "caveats": ["The potential feels no long-range field, and it sets where the ions near the interface end up, and so the interface's dipole. Melting eight pairs again in r²SCAN moved their mean barriers by up to 0.7 eV, and the standard errors leave that out.", "A stack has a gap if r²SCAN gives it over 0.3 eV at its one k-point. The others are averaged in, and the mean is unsound if they are the majority.", "By our own rule, a cell is partly crystallised if its cations' strongest Bragg peak is over half a perfect crystal's. Glassy ones have 0.15 to 0.4 of it, and some lie between.", "The hybrid's gaps of these glasses can miss those of real films by about 2 eV either way. Silica's is 9.9 eV against a measured 8.9 (Afanas'ev and Stesmans, 2000)."], "this_stack": {"electron_barrier_ev": 2.353, "hole_barrier_ev": 2.213, "r2scan_gap_at_one_k_point_ev": 1.419}, "mean_of_all_stacks": {"electron_barrier_ev": 2.13, "hole_barrier_ev": 2.436, "percent_with_a_gap": 100.0}, "partly_crystallised": false, "strongest_bragg_peak_of_the_cations": 0.218, "mean_atom_of_the_channel_faces": {"bonds_to_insulator_anions": 1.938, "bonds_to_insulator_cations": 0.125, "bonds_along_the_face": 0.0, "share_with_under_four_bonds": 0.062}, "largest_force_left_ev_angstrom": 0.216, "quench_ps": 13.8, "structure_from_learned_potential": {"lattice_angstrom": [[11.782, 0.0, 0.0], [0.0, 11.782, 0.0], [0.0, 0.0, 31.906]], "sites_fractional": [["Ga", 0.007, 0.0227, 0.4509], ["In", 0.2158, 0.2094, 0.4534], ["Ga", 0.0374, 0.5084, 0.4578], ["In", 0.2533, 0.7578, 0.4702], ["Ga", 0.5401, 0.0203, 0.4615], ["In", 0.724, 0.2421, 0.4651], ["Ga", 0.5308, 0.5115, 0.4664], ["In", 0.7324, 0.7317, 0.4635], ["As", 0.1283, 0.3749, 0.4105], ["As", 0.3982, 0.1291, 0.4178], ["As", 0.1267, 0.8785, 0.4171], ["As", 0.3983, 0.6373, 0.4232], ["As", 0.6164, 0.3777, 0.4147], ["As", 0.8813, 0.1498, 0.4136], ["As", 0.6289, 0.878, 0.4148], ["As", 0.8958, 0.6287, 0.4202], ["Ga", 0.0013, 0.2568, 0.3664], ["In", 0.2585, 0.0034, 0.3696], ["Ga", 0.005, 0.7537, 0.3708], ["In", 0.2675, 0.5149, 0.3707], ["Ga", 0.5027, 0.2566, 0.3686], ["In", 0.7594, 0.0077, 0.3692], ["Ga", 0.504, 0.7556, 0.3707], ["In", 0.7578, 0.5036, 0.3712], ["As", 0.1151, 0.125, 0.3231], ["As", 0.385, 0.375, 0.3231], ["As", 0.1151, 0.625, 0.3231], ["As", 0.385, 0.875, 0.3231], ["As", 0.6151, 0.125, 0.3231], ["As", 0.885, 0.375, 0.3231], ["As", 0.6151, 0.625, 0.3231], ["As", 0.885, 0.875, 0.3231], ["Ga", 0.0, 0.0, 0.2769], ["In", 0.25, 0.25, 0.2769], ["Ga", 0.0, 0.5, 0.2769], ["In", 0.25, 0.75, 0.2769], ["Ga", 0.5, 0.0, 0.2769], ["In", 0.75, 0.25, 0.2769], ["Ga", 0.5, 0.5, 0.2769], ["In", 0.75, 0.75, 0.2769], ["As", 0.1151, 0.375, 0.2308], ["As", 0.385, 0.125, 0.2308], ["As", 0.1151, 0.875, 0.2308], ["As", 0.385, 0.625, 0.2308], ["As", 0.6151, 0.375, 0.2308], ["As", 0.885, 0.125, 0.2308], ["As", 0.6151, 0.875, 0.2308], ["As", 0.885, 0.625, 0.2308], ["Ga", 0.0, 0.25, 0.1846], ["In", 0.25, 0.0, 0.1846], ["Ga", 0.0, 0.75, 0.1846], ["In", 0.25, 0.5, 0.1846], ["Ga", 0.5, 0.25, 0.1846], ["In", 0.75, 0.0, 0.1846], ["Ga", 0.5, 0.75, 0.1846], ["In", 0.75, 0.5, 0.1846], ["As", 0.1151, 0.125, 0.1385], ["As", 0.385, 0.375, 0.1385], ["As", 0.1151, 0.625, 0.1385], ["As", 0.385, 0.875, 0.1385], ["As", 0.6151, 0.125, 0.1385], ["As", 0.885, 0.375, 0.1385], ["As", 0.6151, 0.625, 0.1385], ["As", 0.885, 0.875, 0.1385], ["Ga", 0.0031, 0.0044, 0.0912], ["In", 0.2528, 0.2441, 0.0905], ["Ga", 0.0022, 0.4965, 0.0907], ["In", 0.2487, 0.7497, 0.0916], ["Ga", 0.5018, 0.0018, 0.094], ["In", 0.748, 0.2546, 0.0914], ["Ga", 0.4973, 0.5016, 0.0941], ["In", 0.7541, 0.7468, 0.093], ["As", 0.1175, 0.3654, 0.0426], ["As", 0.3936, 0.1198, 0.0419], ["As", 0.129, 0.8889, 0.0438], ["As", 0.3844, 0.6189, 0.0472], ["As", 0.6119, 0.3857, 0.0448], ["As", 0.8885, 0.1369, 0.0442], ["As", 0.6112, 0.8735, 0.0514], ["As", 0.8914, 0.6275, 0.0439], ["Ga", 0.0057, 0.2449, 0.9909], ["In", 0.3046, 0.9587, 0.9945], ["Ga", 0.9956, 0.7783, 0.0025], ["In", 0.2629, 0.4863, 0.9997], ["Ga", 0.4888, 0.2689, 0.9994], ["In", 0.7602, 0.9887, 0.0097], ["Ga", 0.4966, 0.7504, 0.0033], ["In", 0.7135, 0.5446, 0.0017], ["La", 0.6454, 0.1016, 0.9044], ["O", 0.831, 0.9258, 0.744], ["O", 0.2773, 0.829, 0.5296], ["O", 0.4281, 0.3709, 0.6494], ["O", 0.215, 0.9417, 0.686], ["O", 0.544, 0.2422, 0.9457], ["O", 0.801, 0.2326, 0.9075], ["O", 0.511, 0.4307, 0.5136], ["La", 0.9236, 0.6978, 0.5897], ["O", 0.8836, 0.8778, 0.9821], ["O", 0.0639, 0.4771, 0.631], ["Ti", 0.5892, 0.1887, 0.8006], ["O", 0.7839, 0.3031, 0.5219], ["La", 0.4815, 0.8536, 0.8368], ["O", 0.1931, 0.1438, 0.761], ["O", 0.0599, 0.9723, 0.7949], ["O", 0.5368, 0.9173, 0.7649], ["La", 0.3113, 0.2887, 0.8196], ["La", 0.8511, 0.9942, 0.82], ["La", 0.1518, 0.9049, 0.5807], ["Ti", 0.4524, 0.778, 0.638], ["O", 0.3693, 0.2093, 0.8893], ["O", 0.4775, 0.0058, 0.8868], ["O", 0.1546, 0.6061, 0.4809], ["La", 0.7354, 0.4272, 0.8896], ["Ti", 0.6562, 0.1101, 0.5613], ["O", 0.5282, 0.1101, 0.6769], ["O", 0.6727, 0.9739, 0.9543], ["O", 0.0154, 0.0646, 0.5903], ["O", 0.5803, 0.9781, 0.5634], ["O", 0.2631, 0.4773, 0.5566], ["Ti", 0.6526, 0.8136, 0.5797], ["Ti", 0.8743, 0.0253, 0.6093], ["La", 0.3995, 0.5021, 0.7261], ["Ti", 0.4138, 0.9084, 0.5465], ["Ti", 0.47, 0.5257, 0.8544], ["O", 0.672, 0.0727, 0.8254], ["O", 0.6315, 0.5591, 0.8455], ["O", 0.9563, 0.1435, 0.7657], ["Ti", 0.1938, 0.7927, 0.6738], ["O", 0.0489, 0.7532, 0.9486], ["O", 0.0424, 0.5101, 0.7769], ["O", 0.2495, 0.6476, 0.7009], ["La", 0.6724, 0.4493, 0.7799], ["Ti", 0.8568, 0.9208, 0.5262], ["O", 0.8881, 0.9389, 0.472], ["La", 0.6789, 0.6153, 0.662], ["Ti", 0.2575, 0.7452, 0.758], ["La", 0.6685, 0.4555, 0.5501], ["O", 0.6195, 0.683, 0.9775], ["O", 0.5978, 0.4851, 0.7126], ["O", 0.09, 0.1245, 0.4864], ["O", 0.8256, 0.071, 0.5446], ["La", 1.0, 0.5448, 0.9302], ["O", 0.0367, 0.4305, 0.5101], ["La", 0.0311, 0.9879, 0.7181], ["Ti", 0.2128, 0.2568, 0.7184], ["O", 0.7381, 0.8159, 0.5217], ["La", 0.3809, 0.0317, 0.7284], ["O", 0.4515, 0.847, 0.6926], ["O", 0.0884, 0.603, 0.8725], ["O", 0.4188, 0.6953, 0.7572], ["O", 0.1036, 0.6519, 0.5675], ["O", 0.8413, 0.5266, 0.8174], ["O", 0.2137, 0.0816, 0.8437], ["O", 0.8334, 0.6663, 0.8815], ["La", 0.0118, 0.6849, 0.8168], ["Ti", 0.1883, 0.9304, 0.8261], ["O", 0.6293, 0.1139, 0.4946], ["O", 0.459, 0.4723, 0.7994], ["O", 0.6581, 0.5884, 0.4873], ["O", 0.4429, 0.9387, 0.493], ["O", 0.8361, 0.7898, 0.8104], ["Ti", 0.9556, 0.4163, 0.8079], ["O", 0.297, 0.7871, 0.6274], ["La", 0.2872, 0.4948, 0.6254], ["O", 0.7353, 0.1013, 0.6169], ["O", 0.8757, 0.5938, 0.6509], ["O", 0.0961, 0.8462, 0.8613], ["Ti", 0.079, 0.3226, 0.6452], ["O", 0.9859, 0.3488, 0.9483], ["La", 0.237, 0.7032, 0.901], ["O", 0.1164, 0.7859, 0.7323], ["O", 0.25, 0.0199, 0.9363], ["O", 0.6165, 0.3038, 0.8368], ["Ti", 0.1404, 0.538, 0.5345], ["Ti", 0.0719, 0.1517, 0.8046], ["La", 0.0304, 0.5639, 0.7035], ["O", 0.9464, 0.2969, 0.6112], ["O", 0.471, 0.6333, 0.6503], ["O", 0.3169, 0.3378, 0.75], ["O", 0.4159, 0.6656, 0.8632], ["O", 0.9227, 0.3909, 0.6887], ["O", 0.349, 0.4265, 0.8741], ["O", 0.847, 0.9448, 0.8905], ["Ti", 0.8797, 0.4446, 0.6243], ["Ti", 0.9492, 0.2429, 0.9016], ["O", 0.2987, 0.1727, 0.6853], ["Ti", 0.4268, 0.3409, 0.9172], ["O", 0.7957, 0.5217, 0.9464], ["O", 0.4866, 0.7857, 0.5752], ["O", 0.0954, 0.3017, 0.8109], ["O", 0.0116, 0.1394, 0.9466], ["La", 0.6197, 0.292, 0.6751], ["O", 0.068, 0.7873, 0.6428], ["O", 0.7211, 0.4257, 0.6296], ["O", 0.2128, 0.6853, 0.8036], ["O", 0.8934, 0.9871, 0.6633], ["O", 0.291, 0.8924, 0.7804], ["O", 0.6509, 0.7092, 0.7807], ["O", 0.862, 0.3429, 0.7709], ["O", 0.3067, 0.8936, 0.8658], ["O", 0.883, 0.6717, 0.7368], ["O", 0.3714, 0.3603, 0.9718], ["O", 0.5364, 0.448, 0.9058], ["La", 0.0179, 0.9523, 0.9219], ["O", 0.4414, 0.1452, 0.7954], ["O", 0.6491, 0.7928, 0.8672], ["O", 0.1992, 0.2881, 0.6136], ["O", 0.0549, 0.2114, 0.694], ["O", 0.9878, 0.8538, 0.5435], ["O", 0.6765, 0.7826, 0.7078], ["O", 0.387, 0.8178, 0.971], ["O", 0.1788, 0.3967, 0.69], ["La", 0.9638, 0.2409, 0.5415], ["O", 0.8076, 0.8837, 0.5922], ["Ti", 0.5383, 0.7856, 0.7392], ["O", 0.6965, 0.6671, 0.5875], ["O", 0.7914, 0.1894, 0.6998], ["La", 0.7468, 0.7944, 0.9324], ["La", 0.3852, 0.1878, 0.6186], ["Ti", 0.9082, 0.26, 0.721], ["O", 0.5663, 0.2198, 0.5807], ["Ti", 0.7325, 0.6864, 0.8398], ["O", 0.1986, 0.5617, 0.9484], ["O", 0.3351, 0.0099, 0.5785], ["O", 0.6124, 0.8359, 0.6351], ["O", 0.985, 0.135, 0.8569], ["La", 0.6946, 0.9904, 0.683], ["O", 0.942, 0.3783, 0.8686], ["Ti", 0.7874, 0.7765, 0.7528], ["O", 0.6204, 0.264, 0.7522], ["O", 0.8743, 0.5028, 0.5729], ["Ti", 0.3297, 0.0508, 0.8897]]}, "structure_after_r2scan": {"lattice_angstrom": [[11.782, 0.0, 0.0], [0.0, 11.782, 0.0], [0.0, 0.0, 31.906]], "sites_fractional": [["Ga", 0.0005, 0.0173, 0.4509], ["In", 0.2091, 0.2037, 0.455], ["Ga", 0.0305, 0.5021, 0.4557], ["In", 0.2461, 0.7516, 0.4688], ["Ga", 0.5273, 0.0126, 0.4607], ["In", 0.7137, 0.2326, 0.4644], ["Ga", 0.5233, 0.5056, 0.4638], ["In", 0.7239, 0.7247, 0.4613], ["As", 0.1259, 0.3688, 0.41], ["As", 0.392, 0.1288, 0.4172], ["As", 0.1218, 0.8753, 0.4166], ["As", 0.3938, 0.6355, 0.422], ["As", 0.6129, 0.3724, 0.4133], ["As", 0.8776, 0.1475, 0.4136], ["As", 0.6225, 0.8744, 0.4141], ["As", 0.8922, 0.6271, 0.4193], ["Ga", 0.9988, 0.2536, 0.3664], ["In", 0.2553, 0.0007, 0.3699], ["Ga", 0.0023, 0.7519, 0.3703], ["In", 0.2642, 0.5113, 0.371], ["Ga", 0.4995, 0.2532, 0.3679], ["In", 0.7562, 0.0039, 0.3697], ["Ga", 0.5008, 0.7531, 0.3701], ["In", 0.7553, 0.5008, 0.3713], ["As", 0.1151, 0.125, 0.3231], ["As", 0.385, 0.375, 0.3231], ["As", 0.1151, 0.625, 0.3231], ["As", 0.385, 0.875, 0.3231], ["As", 0.6151, 0.125, 0.3231], ["As", 0.885, 0.375, 0.3231], ["As", 0.6151, 0.625, 0.3231], ["As", 0.885, 0.875, 0.3231], ["Ga", 0.0, 0.0, 0.2769], ["In", 0.25, 0.25, 0.2769], ["Ga", 0.0, 0.5, 0.2769], ["In", 0.25, 0.75, 0.2769], ["Ga", 0.5, 0.0, 0.2769], ["In", 0.75, 0.25, 0.2769], ["Ga", 0.5, 0.5, 0.2769], ["In", 0.75, 0.75, 0.2769], ["As", 0.1151, 0.375, 0.2308], ["As", 0.385, 0.125, 0.2308], ["As", 0.1151, 0.875, 0.2308], ["As", 0.385, 0.625, 0.2308], ["As", 0.6151, 0.375, 0.2308], ["As", 0.885, 0.125, 0.2308], ["As", 0.6151, 0.875, 0.2308], ["As", 0.885, 0.625, 0.2308], ["Ga", 0.0, 0.25, 0.1846], ["In", 0.25, 0.0, 0.1846], ["Ga", 0.0, 0.75, 0.1846], ["In", 0.25, 0.5, 0.1846], ["Ga", 0.5, 0.25, 0.1846], ["In", 0.75, 0.0, 0.1846], ["Ga", 0.5, 0.75, 0.1846], ["In", 0.75, 0.5, 0.1846], ["As", 0.1151, 0.125, 0.1385], ["As", 0.385, 0.375, 0.1385], ["As", 0.1151, 0.625, 0.1385], ["As", 0.385, 0.875, 0.1385], ["As", 0.6151, 0.125, 0.1385], ["As", 0.885, 0.375, 0.1385], ["As", 0.6151, 0.625, 0.1385], ["As", 0.885, 0.875, 0.1385], ["Ga", 0.001, 0.0034, 0.0915], ["In", 0.25, 0.2463, 0.09], ["Ga", 0.0018, 0.4949, 0.0907], ["In", 0.2467, 0.7509, 0.0917], ["Ga", 0.4986, 0.0037, 0.094], ["In", 0.7462, 0.2554, 0.0911], ["Ga", 0.4976, 0.4994, 0.0936], ["In", 0.7533, 0.7467, 0.0933], ["As", 0.1088, 0.3615, 0.0423], ["As", 0.3862, 0.1167, 0.0421], ["As", 0.121, 0.8852, 0.0441], ["As", 0.3802, 0.6163, 0.0484], ["As", 0.6063, 0.3796, 0.0436], ["As", 0.8808, 0.129, 0.0448], ["As", 0.6049, 0.87, 0.0534], ["As", 0.8851, 0.6217, 0.0446], ["Ga", 0.9905, 0.2358, 0.9912], ["In", 0.2922, 0.9568, 0.9943], ["Ga", 0.985, 0.7727, 0.0035], ["In", 0.259, 0.4824, 0.0013], ["Ga", 0.4798, 0.2626, 0.9981], ["In", 0.7488, 0.983, 0.0092], ["Ga", 0.4896, 0.7506, 0.0051], ["In", 0.7056, 0.541, 0.0017], ["La", 0.6296, 0.0844, 0.903], ["O", 0.8108, 0.9069, 0.7416], ["O", 0.2654, 0.819, 0.5283], ["O", 0.4026, 0.36, 0.6513], ["O", 0.1992, 0.9113, 0.6926], ["O", 0.5269, 0.2279, 0.9444], ["O", 0.7798, 0.2236, 0.906], ["O", 0.4996, 0.4243, 0.5104], ["La", 0.9113, 0.6819, 0.5885], ["O", 0.8718, 0.8712, 0.9833], ["O", 0.038, 0.4593, 0.631], ["Ti", 0.5728, 0.1816, 0.7993], ["O", 0.7688, 0.2932, 0.5214], ["La", 0.4554, 0.8438, 0.8354], ["O", 0.174, 0.1253, 0.7597], ["O", 0.0385, 0.9519, 0.7945], ["O", 0.5074, 0.9071, 0.7634], ["La", 0.2932, 0.28, 0.8189], ["La", 0.8332, 0.9819, 0.8196], ["La", 0.1375, 0.8958, 0.5783], ["Ti", 0.4358, 0.7686, 0.6348], ["O", 0.3443, 0.1987, 0.8898], ["O", 0.4541, 0.9991, 0.8826], ["O", 0.1484, 0.5991, 0.4784], ["La", 0.7233, 0.4225, 0.8884], ["Ti", 0.6401, 0.0992, 0.5596], ["O", 0.5092, 0.1029, 0.6756], ["O", 0.655, 0.9636, 0.9556], ["O", 0.0001, 0.0509, 0.588], ["O", 0.5654, 0.9656, 0.5604], ["O", 0.2523, 0.4588, 0.5544], ["Ti", 0.6389, 0.8012, 0.5772], ["Ti", 0.8581, 0.0135, 0.6079], ["La", 0.3783, 0.4863, 0.7233], ["Ti", 0.4009, 0.9013, 0.5446], ["Ti", 0.4497, 0.5123, 0.8531], ["O", 0.6556, 0.064, 0.8234], ["O", 0.6116, 0.5489, 0.8437], ["O", 0.9384, 0.1248, 0.7658], ["Ti", 0.1744, 0.7695, 0.67], ["O", 0.0345, 0.7434, 0.9499], ["O", 0.0254, 0.5, 0.7794], ["O", 0.2143, 0.6158, 0.6868], ["La", 0.6584, 0.4397, 0.7784], ["Ti", 0.8457, 0.9095, 0.5248], ["O", 0.882, 0.9324, 0.471], ["La", 0.6604, 0.6056, 0.6606], ["Ti", 0.2279, 0.7503, 0.7606], ["La", 0.6554, 0.4495, 0.5486], ["O", 0.61, 0.6793, 0.9795], ["O", 0.5774, 0.4778, 0.7113], ["O", 0.082, 0.1181, 0.4871], ["O", 0.8116, 0.0597, 0.543], ["La", 0.9898, 0.5304, 0.9347], ["O", 0.027, 0.4224, 0.5074], ["La", 0.0112, 0.9696, 0.7175], ["Ti", 0.1884, 0.2397, 0.7177], ["O", 0.7248, 0.8081, 0.5192], ["La", 0.36, 0.0233, 0.7276], ["O", 0.4365, 0.8412, 0.6891], ["O", 0.0693, 0.5889, 0.8752], ["O", 0.3782, 0.6877, 0.7529], ["O", 0.0941, 0.628, 0.5684], ["O", 0.8252, 0.4999, 0.8202], ["O", 0.1913, 0.0623, 0.8429], ["O", 0.8081, 0.66, 0.878], ["La", 0.9761, 0.6668, 0.8217], ["Ti", 0.1606, 0.9021, 0.8277], ["O", 0.617, 0.1058, 0.4934], ["O", 0.4355, 0.4615, 0.7982], ["O", 0.6511, 0.5806, 0.4843], ["O", 0.4257, 0.9313, 0.4901], ["O", 0.8076, 0.779, 0.8095], ["Ti", 0.9421, 0.3969, 0.8081], ["O", 0.2796, 0.7831, 0.625], ["La", 0.2546, 0.483, 0.6245], ["O", 0.7172, 0.087, 0.6147], ["O", 0.8574, 0.5805, 0.65], ["O", 0.0619, 0.8373, 0.8654], ["Ti", 0.055, 0.304, 0.645], ["O", 0.9552, 0.3394, 0.951], ["La", 0.2163, 0.6941, 0.901], ["O", 0.0921, 0.7522, 0.7308], ["O", 0.2302, 0.0077, 0.9362], ["O", 0.6006, 0.297, 0.8349], ["Ti", 0.1347, 0.5254, 0.5313], ["Ti", 0.0576, 0.1319, 0.8045], ["La", 0.0069, 0.546, 0.7046], ["O", 0.9226, 0.2789, 0.6108], ["O", 0.452, 0.625, 0.6484], ["O", 0.2937, 0.3234, 0.748], ["O", 0.3933, 0.6519, 0.8616], ["O", 0.8958, 0.3718, 0.6881], ["O", 0.3313, 0.4141, 0.874], ["O", 0.822, 0.9401, 0.8916], ["Ti", 0.8597, 0.4304, 0.624], ["Ti", 0.9293, 0.2307, 0.9012], ["O", 0.2715, 0.1566, 0.6831], ["Ti", 0.4107, 0.3289, 0.9168], ["O", 0.7823, 0.5276, 0.9452], ["O", 0.4717, 0.7755, 0.5728], ["O", 0.0786, 0.2836, 0.8092], ["O", 0.9991, 0.1336, 0.9463], ["La", 0.6018, 0.2822, 0.6753], ["O", 0.0492, 0.7825, 0.6387], ["O", 0.7004, 0.4156, 0.628], ["O", 0.1772, 0.7216, 0.8114], ["O", 0.8754, 0.9752, 0.6619], ["O", 0.2696, 0.8918, 0.7788], ["O", 0.6167, 0.7077, 0.7822], ["O", 0.8477, 0.3276, 0.7699], ["O", 0.2825, 0.8775, 0.867], ["O", 0.8423, 0.6452, 0.7373], ["O", 0.3629, 0.3555, 0.9724], ["O", 0.5212, 0.4338, 0.9037], ["La", 0.9985, 0.9467, 0.9228], ["O", 0.4241, 0.1412, 0.7945], ["O", 0.6204, 0.7876, 0.87], ["O", 0.1744, 0.2743, 0.6124], ["O", 0.0305, 0.1912, 0.6932], ["O", 0.9748, 0.8361, 0.5415], ["O", 0.6478, 0.769, 0.7077], ["O", 0.3787, 0.8169, 0.9738], ["O", 0.1477, 0.3777, 0.6904], ["La", 0.9485, 0.2311, 0.5411], ["O", 0.7946, 0.8708, 0.5902], ["Ti", 0.508, 0.7762, 0.737], ["O", 0.6817, 0.6547, 0.5844], ["O", 0.7683, 0.1694, 0.7001], ["La", 0.736, 0.7833, 0.9324], ["La", 0.3663, 0.1804, 0.6178], ["Ti", 0.8867, 0.2399, 0.7207], ["O", 0.5471, 0.2056, 0.5791], ["Ti", 0.697, 0.6852, 0.8398], ["O", 0.1874, 0.5533, 0.9507], ["O", 0.3213, 0.0019, 0.5763], ["O", 0.5996, 0.8211, 0.6328], ["O", 0.9664, 0.1218, 0.8572], ["La", 0.6745, 0.9779, 0.681], ["O", 0.9336, 0.3643, 0.87], ["Ti", 0.7586, 0.762, 0.7523], ["O", 0.6045, 0.2584, 0.751], ["O", 0.8578, 0.4869, 0.5721], ["Ti", 0.3051, 0.0408, 0.8881]]}, "definitions": "The barrier for holes is the channel's valence edge less the insulator's, and that for electrons is the insulator's conduction edge less the channel's. By our own rule, the glass's valence edge passes over one filled level for every 20 anions, which in oxides usually puts it 0.2 to 0.7 eV under the highest, and with nitrogen can put it further. Its conduction edge passes over up to as many empty levels that are spread over fewer than ten atoms.", "run_times": ["r²SCAN and HSE06 on the channel's crystal in our DFT code (8 atoms): 279 s on 16 vCPUs (AMD EPYC).", "melt, quench and vibrations of the glass with PET-MAD, 6 runs (99 atoms): 1,944 to 2,293 s each on 4 vCPUs (AMD EPYC).", "r²SCAN relaxation of the glass in our DFT code, 6 runs (99 atoms): 175 to 718 s each on 16 vCPUs (AMD EPYC, Intel Xeon).", "levels of the glass in our DFT code, once with HSE06 and twice with dielectric-dependent PBE0, 6 runs (99 atoms): 275 to 429 s each on 16 vCPUs (AMD EPYC, Intel Xeon).", "melt and quench of the insulator on the channel with PET-MAD, 10 runs (232 atoms): 532 to 1,101 s each on 16 vCPUs (AMD EPYC, Intel Xeon).", "r²SCAN relaxation of the stack in our DFT code, 10 runs (232 atoms): 402 to 1,232 s each on 16 vCPUs (AMD EPYC, Intel Xeon)."]}